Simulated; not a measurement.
{"formula": "Rb2ScInO4", "space_group": "P-3m1", "property": "Bader charges", "method": {"name": "r²SCAN, with Bader's analysis of the density", "program": "our DFT code", "known_error": "In our tests on over 100 crystals, our DFT code's and VASP's mean charges of an element differed by 0.01 e in the median, and by about 0.3 e at most, in perchlorates, where our DFT code's match a calculation with all the electrons."}, "notes": ["Sites are numbered by element in the order of the structure's list, and are given only where an element's atoms differ by 0.05 e or more.", "A Bader charge is not an oxidation state: in a salt it's usually smaller, and in an alloy it also counts how the atoms share the space.", "Our own script averages the atoms' charges, and gives any maximum of the density on a bond between two like atoms of a non-metal or metalloid to those atoms.", "The remaining notes are on the crystal's structure and ground state.", "The gap in r²SCAN is typically 20 to 30% too narrow, by our tests."], "values": {"mean_charges_e": {"Rb": 0.81, "Sc": 2.08, "In": 1.88, "O": -1.39}, "charges_of_unlike_sites_e": {"O1": -1.35, "O2": -1.44}, "mean_basin_volumes_Å3": {"Rb": 20.8, "Sc": 8.9, "In": 12.1, "O": 14.4}}, "structure": {"cell": {"a": 3.295, "c": 12.802}, "sites": [["Rb", "2d", "1/3", "2/3", 0.2485], ["Sc", "1a", 0, 0, 0], ["In", "1b", 0, 0, 0.5], ["O", "2d", "1/3", "2/3", 0.5889], ["O", "2d", "1/3", "2/3", 0.9171]], "relaxed_in": "r²SCAN", "starting_structure": "a calculated one from the Open Quantum Materials Database"}, "ground_state": {"method": "r²SCAN", "program": "our DFT code", "energy_above_hull_meV_per_atom": 4, "magnetic_order": "none"}, "run_times": {"this_property": ["Our DFT code, r²SCAN single point with Bader charges (8 atoms, 363 k-points): 13 s on 4 vCPUs (Intel Xeon)."]}}